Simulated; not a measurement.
{"formula": "Au5Sn", "space_group": "R32", "property": "Bader charges", "method": {"name": "r²SCAN, with Bader's analysis of the density", "program": "our DFT code", "known_error": "In our tests on over 100 crystals, our DFT code's and VASP's mean charges of an element differed by 0.01 e in the median, and by about 0.3 e at most, in perchlorates, where our DFT code's match a calculation with all the electrons."}, "notes": ["Sites are numbered by element in the order of the structure's list, and are given only where an element's atoms differ by 0.05 e or more.", "A Bader charge is not an oxidation state: in a salt it's usually smaller, and in an alloy it also counts how the atoms share the space.", "Our own script averages the atoms' charges, and gives any maximum of the density on a bond between two like atoms of a non-metal or metalloid to those atoms.", "Electrons between the atoms, as in an electride, count as an atom's unless the density has a maximum there.", "The values leave out spin–orbit coupling."], "structure": {"cell": {"a": 5.133, "c": 14.513}, "sites": [["Au", "6c", 0, 0, 0.1698], ["Au", "9d", 0.6715, 0, 0], ["Sn", "3b", 0, 0, 0.5]], "relaxed_in": "r²SCAN", "starting_structure": "a measured one from the Crystallography Open Database"}, "values": {"mean_charges_e": {"Au": -0.18, "Sn": 0.88}, "charges_of_unlike_sites_e": {"Au1": -0.22, "Au2": -0.15}, "mean_basin_volumes_Å3": {"Au": 18.7, "Sn": 16.7}}, "ground_state": {"method": "r²SCAN", "program": "our DFT code", "energy_above_hull_meV_per_atom": 35, "magnetic_order": "none"}, "run_times": {"this_property": ["Our DFT code, r²SCAN single point with Bader charges (6 atoms, 800 k-points): 16 s on 4 vCPUs (AMD EPYC)."]}}